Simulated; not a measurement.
{"formula": "FeCr2O4", "space_group": "Fd-3m", "property": "a calculation that gave no result", "of": "relaxed structure and ground state", "method": {"name": "r²SCAN", "program": "ABINIT 10.8.3", "in_general": "The crystal is relaxed with density functional theory in ABINIT, a plane-wave PAW code, using r²SCAN, a meta-GGA functional, with spin. DFT starts from a learned potential's guess (PET-MAD or PET-OMat) where that lies near the starting structure, and from the starting structure too where the guess goes far. A few collinear magnetic orders are tried wherever a moment survives, and the relaxation keeps the starting symmetry unless such an order lowers it. All this is at 0 K, for perfectly ordered crystals, without zero-point energy, spin–orbit coupling, a Hubbard U or long-range dispersion forces. ABINIT's PAW files are the JTH set, which was made with PBE."}, "notes": ["Its times may leave out other runs that it had begun."], "structure": {"relaxed_in": null, "starting_structure": "a measured one from the Crystallography Open Database", "before_relaxation": {"space_group": "Fd-3m", "origin_choice": 2, "cell": {"a": 8.376}, "sites": [["Fe", "8a", 0.125, 0.125, 0.125], ["Cr", "16d", 0.5, 0.5, 0.5], ["O", "32e", 0.2627, 0.2627, 0.2627]]}}, "notes_on_the_results": {"notes": ["It was stopped before it finished."]}, "run_times": {"this_calculation": ["ABINIT, r²SCAN single point, 22 runs: from 2.9 min (14 atoms, 4×4×4 k-mesh, spin-polarised, light settings) to 7.4 h (28 atoms, 64 k-points, spin-polarised, light settings) on 16 vCPUs, summing to 17 h.", "The learned potential PET-OMat, finite-difference Hessian to precondition DFT's relaxation, 5 runs: from 11 s (14 atoms) to 14 s (28 atoms) on 4 vCPUs (AMD EPYC), summing to 59 s.", "ABINIT, r²SCAN relaxation, 4 runs (spin-polarised): from 27 min (14 atoms, 5×5×5 k-mesh, 3 steps) to 4.9 h (28 atoms, 36 k-points, 7 steps) on 16 vCPUs, summing to 6.9 h.", "ABINIT, r²SCAN single point, with its SCF unconverged, 9 runs (spin-polarised): from 1.9 h (14 atoms, 5×5×5 k-mesh, light settings) to 7.7 h (28 atoms, 64 k-points, light settings) on 16 vCPUs (AMD EPYC), summing to 30 h.", "ABINIT, check of an input that wasn't run, unfinished, 6 runs: 1 to 3 s each on 16 vCPUs (AMD EPYC), summing to 10 s.", "ABINIT, r²SCAN single point, unfinished, 2 runs (28 atoms, spin-polarised): 8.0 h (64 k-points, light settings) and 8.0 h (216 k-points) on 16 vCPUs (AMD EPYC).", "ABINIT, r²SCAN relaxation, with its SCF unconverged, 2 runs (14 atoms, 75 k-points, spin-polarised): 2.3 to 2.9 h each on 16 vCPUs.", "Together these used 1210 vCPU-hours."]}}